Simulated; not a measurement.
{"formula": "ZrPd", "space_group": "Cmcm", "property": "relaxed structure and ground state", "method": {"name": "r²SCAN-L", "program": "VASP 6.6.1", "in_general": "The crystal is relaxed with density functional theory in VASP, a plane-wave PAW code, using r²SCAN-L, a meta-GGA functional that takes the density's Laplacian in place of the orbitals' kinetic energy, with spin. DFT starts from a learned potential's guess (PET-MAD or PET-OMat) where that lies near the starting structure, and from the starting structure too where the guess goes far. A few collinear magnetic orders are tried wherever a moment survives, and the relaxation keeps the starting symmetry unless such an order lowers it. All this is at 0 K, for perfectly ordered crystals, without zero-point energy, spin–orbit coupling, a Hubbard U or long-range dispersion forces. VASP gives the energies, forces and stresses, and our own optimiser moves the atoms and the cell, with the stress corrected for the finite cutoff. With moments it converges badly in VASP at these settings. In our tests on 16 small magnets a tenth of its runs failed, and only four crystals had a result after four or more hours on 16 CPUs. Four elements that it doesn't take here converged in it to energies that seem too low by over 0.1 eV per atom, and a compound could do the same.", "caveats": ["In our tests this functional took one or more elements, which it isn't run on, to energies that seem too low by over 0.1 eV per atom. A compound could do the same."]}, "structure": {"cell": {"a": 3.381, "b": 10.418, "c": 4.37}, "sites": [["Zr", "4c", 0, 0.1414, 0.25], ["Pd", "4c", 0, 0.4111, 0.25]], "relaxed_in": "r²SCAN-L", "starting_structure": "a calculated one from the Materials Project", "before_relaxation": {"space_group": "Cmcm", "cell": {"a": 3.377, "b": 10.417, "c": 4.333}, "sites": [["Zr", "4c", 0, 0.1408, 0.25], ["Pd", "4c", 0, 0.4108, 0.25]]}}, "values": {"volume_Å3_per_atom": 19.24, "density_g_per_cm3": 8.53, "formation_energy_eV_per_atom": -0.619, "band_gap_eV": 0.0, "magnetic_order": "none"}, "notes_on_the_results": {"notes": ["Relaxed ZrPd: space group Cmcm, 4 atoms in the primitive cell, 19.24 Å³ per atom, 8.53 g/cm³", "Neighbours: Zr has 7 Pd (1 at 2.81, 4 at 2.82 and 2 at 2.93 Å) and 8 Zr (2 at 3.38, 4 at 3.57 and 2 at 3.67 Å). Pd has 7 Zr (1 at 2.81, 4 at 2.82 and 2 at 2.93 Å) and 2 Pd at 2.86 Å.", "Formation energy: −0.619 eV per atom, from hcp Zr (space group P6_3/mmc) and fcc Pd (space group Fm-3m, ferromagnetic in r²SCAN-L, unlike the real metal).", "Magnetism: no moments. No lower state came from starting with parallel spins.", "Band gap (r²SCAN-L): none, so it is a metal. The density of states at the Fermi level, averaged over about 0.1 eV, is 0.61 per eV per atom."]}, "run_times": {"this_calculation": ["VASP, r²SCAN-L single point, 3 runs (4 atoms, light settings): from 88 s (320 k-points) to 3.7 min (72 k-points, spin-polarised) on 4 vCPUs (Intel Xeon), summing to 7.2 min.", "The learned potential PET-OMat, finite-difference Hessian to precondition DFT's relaxation, 2 runs (4 atoms): 7 to 8 s each on 4 vCPUs (Intel Xeon).", "VASP, r²SCAN-L relaxation, 2 runs (4 atoms): 7.2 min (270 k-points, 5 steps) and 22 min (1,440 k-points, 8 steps) on 16 vCPUs.", "VASP, r²SCAN-L single point with band energies (4 atoms, 576 k-points, bands at 256 k-points): 3.1 min on 16 vCPUs (Intel Xeon).", "Together these used 9.0 vCPU-hours."]}}